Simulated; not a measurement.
{"step": "SiCl2SiCl3* → SiCl3* + SiCl2*", "face": "Mo₅Si₃(110)", "about": "Part of a network of reactions for the thermal atomic layer deposition of Mo5Si3 on itself. The slab was cut from the crystal at rev-vdW-DF2's lattice (a = 9.661, c = 4.905 Å), and is 6.8 Å thick, with its lowest 39% of atoms held and Si outermost. In rev-vdW-DF2 it had the lowest surface energy of 18 endings of 3 low-index faces that aren't polar, each in its smallest cell, at chemical potentials midway between those of the film's equilibria with its two neighbouring solids. In rev-vdW-DF2's tests of this slab with Cl, CO and an adatom, a finer k-mesh than the energies' moved an energy of adsorption by up to 0.01 eV (0.7%), a wider cell (where the site was the same) by 0.010 eV (0.5%), and more held layers by 0.11 eV (5.8%), where the percentages are of those energies' mean size.", "method": "Plane-wave PAW DFT in our DFT code. rev-vdW-DF2 made the structures and vibrations, from starts that learned potentials proposed, and r²SCAN+rVV10, optB88-vdW and RPBE are single points on those structures. optB88-vdW is close kin to rev-vdW-DF2, so their agreement shows little, and RPBE has no dispersion, so it binds large fragments too weakly. A star marks what is adsorbed. Each fragment is alone in its cell on a clean face, where a film that grows is crowded and rough. Energies are electronic, with no zero-point energy unless they say so. The slab is Mo30Si24, with its lowest 21 atoms held, in a cell of 1.01 nm² by 25 Å, with a dipole correction. Its k-mesh is 2×2 shifted for structures and 3×3 for energies, which are extrapolated from a Gaussian smearing of 0.2 eV. Each energy had a search for lower electronic states. rev-vdW-DF2's also tested for a magnet, and the other methods have spin only where it found one. Reactants and products are each at their lowest found, and apart, from runs that aren't among those timed here.", "search": "The learned potential PET-MAD began 36 scans and 80 guesses with the bonds half made, and refined the lowest.", "known_errors": ["Against 9 binding energies of H, O and small molecules on Ru, Rh and Ir, derived from measurements, the mean absolute error was 0.33 eV (29% of the mean size) in rev-vdW-DF2, 0.49 (43%) in r²SCAN+rVV10, 0.33 (29%) in optB88-vdW and 0.29 (25%) in RPBE. In rev-vdW-DF2, all of them were too strong. RPBE's error is mostly that of NH₃ and two alkanes, which it binds too weakly or not at all. In rev-vdW-DF2, 7 differences between them of over 0.2 eV (0.61 on average) were 25% off, and 100% had the right sign. So rev-vdW-DF2 missed our pass mark (0.2 eV and 25%, with differences under 50% off and 85% right in sign). Trends between faces are barely tested. No measured case had a halogen, a precursor or a large ligand, or was on Mo or a compound.", "A random 162 steps were searched again on PET-MAD alone, about three times as hard and from another seed. In rev-vdW-DF2 its top was over 0.1 eV lower (about 14% of a typical barrier) in 24, and that much higher in 11. Only 10 of the lower ones were converged saddles that lead to the products, and those were at most 0.5 eV lower.", "As a test of the program alone, VASP made r²SCAN+rVV10 single points on the same structures for 1099 steps of smaller fragments without spin. Its barriers differed from our DFT code's by a mean 0.004 eV (0.6% of their mean size), and by at most 0.03."], "outcome": "Its barrier is unknown, which doesn't show that the step is slow. The search with the potential found no path from these reactants to these products.", "reaction_energy_eV": {"rev-vdW-DF2": -0.55, "r²SCAN+rVV10": -0.59, "optB88-vdW": -0.58, "RPBE": -0.84, "range": "0.29 eV, 45% of their mean size (0.04 eV without RPBE)", "signs": "agree"}, "run_times": ["a search for a fragment's poses with the learned potential PET-MAD (61 atoms): 652 s on 16 vCPUs (Intel Xeon).", "a search for a step's saddles with the learned potential PET-MAD (61 atoms): 1,978 s on 16 vCPUs (AMD EPYC)."]}